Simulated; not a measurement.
{"formula": "Cs4Mn3F10", "space_group": "I4/mmm", "property": "refractive index and optical absorption", "method": {"name": "r²SCAN+U by independent particles, moved to HSE06's gap, without excitons, local fields, phonons or spin–orbit coupling", "program": "dft", "known_error": "We have no test on magnets, and in our tests on 54 other crystals with direct gaps over 1.2 eV, it missed the refractive index measured below the gap by 3% on average."}, "notes": ["In a magnet one shift for all transitions is crude, and those within an ion's own shell, which colour many such crystals, are missing.", "The onsets share the error of HSE06's gap. We have no test on such salts of divalent manganese, and in our tests on ten ionic halides without moments, to which it gave 4 to 6 eV, HSE06 was 1.1 to 2.6 eV narrower than the measured band gap.", "The remaining notes are on the crystal's structure and ground state.", "In our tests on five chlorides and bromides, the gap in r²SCAN with a U was up to 1.5 eV too narrow. We have tested no fluoride, whose gap may be several eV too narrow.", "r²SCAN+U can choose the wrong magnetic order, or give one to a crystal that really has none."], "values": {"refractive_index_at_long_wavelengths": 1.56, "electronic_permittivity": 2.45, "refractive_index_at_589_nm": 1.58, "birefringence_at_long_wavelengths": 0.0, "birefringence_at_589_nm": 0.0, "abbe_number": 73, "onset_of_direct_absorption_at_1_per_μm_eV": 6.58, "onset_above_band_gap_eV": 0.97, "onset_of_direct_absorption_at_10_per_μm_eV": 7.62, "direct_absorption_at_589_nm_per_μm": 0, "efficiency_of_an_ideal_solar_cell_0.5_μm_thick_by_direct_absorption_percent": 0.0}, "structure": {"cell": {"a": 4.336, "c": 32.035}, "sites": [["Cs", "4e", 0, 0, 0.2966], ["Cs", "4e", 0, 0, 0.4323], ["Mn", "2a", 0, 0, 0], ["Mn", "4e", 0, 0, 0.1352], ["F", "4c", 0, 0.5, 0], ["F", "4e", 0, 0, 0.0675], ["F", "4e", 0, 0, 0.2005], ["F", "8g", 0, 0.5, 0.1358]], "relaxed_in": "r²SCAN+U (U = 1.7 eV on Mn)", "starting_structure": "a calculated one from the Alexandria database"}, "ground_state": {"method": "r²SCAN+U", "program": "dft", "energy_above_hull_meV_per_atom": 1, "magnetic_order": "antiferromagnetic"}, "notes_on_the_results": {"notes": ["Every transition is moved up by 0.97 eV, which makes the least direct gap 5.71 eV, as in HSE06. The band gap in HSE06 is 5.61 eV, and without phonons nothing is absorbed between the two.", "The transition across r²SCAN+U's least direct gap is forbidden or nearly so: its Kane energy 2|p|²/m is under 0.01 eV. The first transition at that point whose mean Kane energy is 1 eV or more lies 2.54 eV higher.", "Direct absorption that is under 1 per μm, but can still matter in a thick piece, begins at the least direct gap of 5.71 eV.", "Some polarisation reaches 1 per μm at 6.57 eV, and at 6.82 eV all of them do, a spread of 0.25 eV. By axis, it is first reached at 6.57 eV across c and 6.68 eV along c. In between, the strongest absorption falls back to 0.88 per μm, at 6.66 eV.", "Up to 13 eV, the mean ε₂, smoothed by 0.1 eV, has peaks of 0.87 at 7.9 eV, 2.0 at 9.7 eV and 2.5 at 11.4 eV."]}, "run_times": {"this_property": ["HSE06 single point with band energies (34 atoms, 9 k-points, bands at 6 k-points, spin-polarised): 68 s on 16 vCPUs (Intel Xeon).", "r²SCAN+U single point with independent-particle optics (34 atoms, 72 k-points, 36-point k-mesh for the optics, 301 bands, k·p interpolation between the k-points, spin-polarised): 78 s on 16 vCPUs (AMD EPYC).", "r²SCAN+U single point with independent-particle optics (34 atoms, 72 k-points, 1 k-point for the optics, 102 empty bands, spin-polarised): 1.8 min on 16 vCPUs (Intel Xeon).", "Together these used 68 vCPU-minutes."]}}